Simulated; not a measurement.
{"material": "amorphous Sb₃₉Ge₂₂Se₃₉", "family": "selector and phase-change alloys", "design": {"base": "Ge", "second": "Sb", "second_percent": 39, "third": "Se", "third_percent": 39, "fourth": null, "fourth_percent": 0}, "nominal_atomic_percent": {"Ge": 22.0, "Sb": 39.0, "Se": 39.0}, "method": "One cell of this glass, which learned potentials quenched from the melt and DFT then relaxed. One cell's values scatter about the glass's. The melts were cooled under a load, which was chosen to bring six trial glasses near their measured densities. So fast a quench leaves more disorder than a real glass has, and the composition may really crystallise or unmix. VASP then calculated the cells in r²SCAN+rVV10 at one k-point, without spin. A cell counts as relaxed if no force is over 0.15 eV/Å. A learned potential proposes how the ions follow a strain or a field, and directions in which it slides are pinned. That can leave one cell's modulus a fifth too high. The moduli are Voigt's averages, an upper bound. Neighbours are counted within 0.4 Å of the sum of their covalent radii but not across four-membered rings, and their means are over the atoms. The mean bond length averages each kind of bond's median. The formation energy is from the elements' crystals and molecules, whose runs had their own cutoff and k-meshes, with no correction. The electrons' responses are plain r²SCAN's. The spectrum is of independent electrons on a finer mesh, with the empty bands raised by HSE06's shift. Tauc's line is fitted where α is 100,000 to 400,000 per cm. The index is at 1550 nm, from that spectrum alone. The index leaves out the defects' absorption, below the Tauc gap or under 0.25 eV in r²SCAN. A nearly gapless cell's index can be a fifth from the others'.", "check_against_measurements": {"summary": "Against measurements on chalcogenide films and glasses, this method's mean error, and its root-mean-square error in a change, were: density 3% low and 4% (32 cases, and 1 with no value); Young's modulus 14% low and 20% (32 cases); index 7% high and 11% (18 cases); dielectric constant κ 4% high and 24% (8 cases, and 2 with no value); Tauc gap 22% low and 29% (27 cases). Over amorphous materials of all sorts, they were 1% high and 2% for 50 bond lengths, and 1% high and 13% for 53 coordination numbers. Between like materials the Tauc gap did no better than predicting no change. There were too few cases to judge dielectric constant κ. No formation energy or thermal conductivity was compared.", "properties": {"density": {"bar": "met", "least_change_taken_as_resolved": "10%"}, "Young's modulus": {"bar": "missed, with an error in a change of 20%, against a bar of 13% and 44% for predicting no change", "least_change_taken_as_resolved": "22%"}, "refractive index": {"bar": "missed, with an error in a change of 11%, against a bar of 3.5% and 22% for predicting no change", "least_change_taken_as_resolved": "13%"}, "mean bond length": {"bar": "missed, with an error in a change of 2.7% among films, against a bar of 2% and 22% for predicting no change", "least_change_taken_as_resolved": "4%"}, "mean coordination number": {"bar": "missed, with an error in a change of 13% (15% among films), against a bar of 10% and 69% for predicting no change", "least_change_taken_as_resolved": "17%"}}, "failed": {"Tauc gap, between like materials": "an error in a change of 29%, against a bar of 9% and 24% for predicting no change"}}, "atoms_in_the_cell": {"Ge": 22, "Sb": 40, "Se": 40}, "density_g_per_cm3": 5.242, "youngs_modulus_gpa": 26.344, "mean_coordination": 2.882, "mean_bond_length_angstrom": 2.626, "formation_energy_ev_per_atom": -0.062, "refractive_index": 4.134, "tauc_gap_ev": 0.719, "bulk_modulus_gpa": 19.356, "shear_modulus_gpa": 10.346, "hse06_gap_between_levels_at_gamma_ev": 0.622, "failures": ["It gave no response to a field. Its Born charges missed their sum rule by over 0.1 e an atom, as a stalled run's can, and it is left out."], "structure_from_the_learned_potential": {"cubic_cell_side_angstrom": 14.405, "positions_angstrom": {"Ge": [[6.426, 8.319, 4.271], [7.761, 9.114, 13.115], [5.834, 3.838, 12.205], [2.37, 6.756, 11.751], [2.422, 4.334, 0.621], [13.879, 0.545, 3.356], [8.038, 7.057, 9.081], [4.224, 4.133, 10.275], [13.522, 5.119, 6.772], [1.749, 12.531, 4.919], [9.271, 11.627, 0.748], [11.519, 1.119, 4.184], [13.447, 8.792, 8.274], [1.642, 12.772, 11.961], [8.99, 5.784, 12.431], [4.832, 6.484, 1.734], [9.796, 8.32, 1.295], [7.04, 11.052, 1.964], [4.021, 12.793, 11.289], [7.951, 2.556, 12.102], [4.901, 13.537, 3.993], [13.619, 6.985, 0.825]], "Sb": [[4.51, 0.926, 10.639], [5.302, 14.247, 6.574], [12.748, 10.944, 4.859], [10.261, 5.319, 4.548], [2.135, 0.993, 8.941], [2.464, 7.067, 7.198], [9.552, 2.835, 3.246], [1.472, 3.775, 9.341], [2.857, 1.307, 12.968], [5.35, 3.003, 3.711], [7.967, 1.934, 5.508], [13.774, 8.258, 4.001], [13.093, 10.258, 12.432], [0.99, 10.534, 10.732], [7.172, 3.081, 1.452], [11.377, 1.405, 6.885], [3.813, 0.945, 2.389], [3.373, 10.655, 0.017], [7.692, 14.193, 9.039], [9.242, 4.124, 6.975], [13.611, 12.781, 8.844], [14.026, 14.4, 11.297], [3.553, 2.109, 6.663], [4.376, 10.959, 9.359], [1.925, 0.863, 4.561], [7.42, 6.068, 1.427], [0.447, 10.729, 6.898], [10.966, 11.776, 8.716], [1.549, 3.753, 12.215], [6.675, 5.522, 7.314], [11.518, 9.334, 10.152], [7.282, 11.095, 9.662], [10.026, 14.188, 0.956], [7.871, 10.352, 6.917], [7.18, 0.073, 1.128], [9.232, 13.916, 6.597], [13.109, 4.04, 12.623], [8.769, 2.383, 9.589], [9.946, 13.483, 10.823], [12.835, 3.387, 1.1]], "Se": [[9.982, 7.838, 13.061], [7.645, 0.375, 12.832], [13.651, 0.08, 6.913], [2.904, 9.347, 12.098], [1.658, 8.814, 5.303], [4.236, 6.544, 10.171], [6.644, 6.026, 12.886], [0.782, 7.351, 9.158], [8.946, 11.22, 12.79], [9.356, 8.31, 7.512], [9.66, 3.724, 13.409], [8.279, 9.614, 3.621], [4.484, 8.5, 2.924], [7.199, 13.019, 3.581], [12.622, 4.107, 4.826], [0.288, 8.932, 1.555], [13.2, 3.885, 8.736], [12.388, 7.228, 6.712], [13.539, 6.637, 12.888], [0.243, 5.122, 1.953], [7.171, 6.04, 4.129], [3.202, 6.589, 14.348], [6.995, 8.641, 10.657], [3.549, 12.559, 7.498], [14.246, 12.402, 3.194], [14.277, 1.224, 1.053], [1.354, 5.09, 5.952], [5.989, 3.412, 8.676], [1.377, 12.248, 14.273], [10.585, 13.461, 3.408], [9.678, 5.631, 10.158], [5.681, 8.987, 6.436], [12.448, 12.821, 12.658], [11.509, 6.637, 1.887], [3.561, 4.831, 2.977], [4.759, 2.914, 14.15], [5.167, 12.175, 13.301], [11.21, 10.323, 1.295], [11.157, 1.339, 10.215], [3.58, 11.63, 3.576]]}}, "structure_relaxed_by_dft": {"cubic_cell_side_angstrom": 14.502, "positions_angstrom": {"Ge": [[6.342, 8.423, 4.333], [7.753, 9.254, 13.343], [5.965, 3.915, 12.214], [2.434, 6.841, 11.807], [2.537, 4.223, 0.529], [13.457, 14.454, 3.083], [8.151, 7.286, 9.2], [4.375, 4.13, 10.274], [13.534, 5.195, 6.809], [1.586, 12.75, 4.847], [9.339, 11.654, 0.831], [11.834, 1.809, 4.049], [13.511, 8.88, 8.349], [1.698, 12.829, 12.14], [9.022, 5.932, 12.6], [4.824, 6.523, 1.696], [9.948, 8.24, 1.537], [7.06, 11.067, 1.942], [4.06, 12.936, 11.385], [8.109, 2.647, 12.109], [4.923, 13.617, 4.038], [13.794, 6.705, 0.845]], "Sb": [[4.445, 0.955, 10.546], [5.298, 14.135, 6.663], [12.782, 10.74, 4.678], [9.991, 5.687, 4.573], [2.035, 0.9, 8.923], [2.413, 7.072, 7.249], [9.367, 3.032, 3.57], [1.602, 3.749, 9.235], [2.973, 1.37, 12.985], [5.331, 3.03, 3.711], [7.892, 2.168, 5.875], [13.888, 8.037, 4.047], [13.347, 10.208, 12.51], [1.137, 10.596, 10.81], [7.288, 3.159, 1.535], [11.528, 1.473, 6.799], [3.743, 0.954, 2.508], [3.623, 10.78, 0.053], [8.028, 14.482, 9.066], [9.313, 4.496, 7.085], [13.854, 12.978, 9.053], [14.113, 14.464, 11.641], [3.495, 1.85, 6.614], [4.382, 11.011, 9.523], [1.68, 1.081, 4.507], [7.446, 6.352, 1.446], [0.329, 10.852, 6.815], [11.237, 11.875, 8.811], [1.628, 3.788, 12.135], [6.723, 5.735, 7.51], [11.653, 9.461, 10.281], [7.279, 11.227, 9.766], [10.064, 14.264, 0.767], [7.765, 10.533, 6.963], [7.258, 0.185, 1.119], [9.298, 14.226, 6.467], [13.287, 3.853, 12.591], [9.248, 2.497, 9.716], [10.078, 13.542, 10.911], [12.876, 3.068, 0.954]], "Se": [[9.968, 7.964, 13.386], [7.684, 0.481, 12.866], [13.643, 14.42, 6.867], [3.02, 9.425, 12.279], [1.585, 8.92, 5.44], [4.24, 6.562, 10.143], [6.653, 6.127, 12.947], [0.734, 7.371, 9.2], [9.066, 11.249, 12.966], [9.388, 8.596, 7.576], [9.726, 3.863, 13.516], [8.209, 9.718, 3.719], [4.39, 8.511, 2.98], [7.206, 13.072, 3.496], [12.451, 4.436, 4.83], [0.442, 8.609, 1.66], [13.416, 3.83, 8.731], [12.378, 7.297, 6.835], [13.492, 6.451, 12.984], [0.238, 4.724, 1.876], [7.057, 6.13, 4.108], [3.161, 6.583, 14.406], [7.012, 8.784, 10.783], [3.519, 12.444, 7.524], [14.434, 11.978, 3.05], [14.094, 0.82, 0.796], [1.224, 5.224, 5.848], [6.304, 3.547, 8.814], [1.552, 12.268, 14.466], [10.96, 13.875, 3.205], [9.791, 5.909, 10.343], [5.637, 9.078, 6.531], [12.63, 12.72, 12.894], [11.718, 6.54, 1.968], [3.524, 4.803, 2.896], [4.882, 2.878, 14.121], [5.325, 12.332, 13.335], [11.283, 10.311, 1.408], [11.434, 1.263, 10.606], [3.509, 11.754, 3.687]]}}, "run_times": ["melt and quench on a learned NEP in LAMMPS, and an anneal on PET-MAD-S 1.6, 6 runs (98 to 102 atoms): 1,105 to 1,351 s each on 4 vCPUs (AMD EPYC).", "r²SCAN+rVV10 relaxation in VASP, 6 runs (98 to 102 atoms): 375 to 1,826 s each on 16 vCPUs (AMD EPYC, Intel Xeon).", "r²SCAN response to a field in VASP, 3 runs (98 to 102 atoms): 2,916 to 3,822 s each on 16 vCPUs (AMD EPYC).", "r²SCAN+rVV10 force constants in VASP, 2 runs (98 atoms): 388 to 588 s each on 16 vCPUs (AMD EPYC, Intel Xeon).", "r²SCAN+rVV10 elastic constants in VASP, 6 runs (98 to 102 atoms): 631 to 1,219 s each on 16 vCPUs (AMD EPYC, Intel Xeon).", "HSE06 levels in VASP, 4 runs (98 to 102 atoms): 154 to 420 s each on 16 vCPUs (AMD EPYC, Intel Xeon).", "r²SCAN optical spectrum in VASP, 4 runs (98 to 102 atoms): 313 to 757 s each on 16 vCPUs (AMD EPYC, Intel Xeon).", "r²SCAN response to a field in VASP, with no result: 4,771 s on 16 vCPUs (AMD EPYC)."]}